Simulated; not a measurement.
{"formula": "PbIr2O6", "space_group": "P-31m", "property": "band gap", "method": {"name": "HSE06, without phonons or spin–orbit coupling", "program": "dft", "known_error": "In our tests HSE06 left no gap in two magnets that are measured to have one of about 1 eV or more."}, "notes": ["The calculation keeps the crystal's symmetry, so it could miss a gap that needs orbitals or charges to order, or atoms to pair.", "Spin–orbit coupling, which is left out, can open a gap in a partly filled 4d or 5d shell.", "An atomic sphere holds only a third to three quarters of a 4d or 5d ion's spin.", "The remaining notes are on the crystal's structure and ground state.", "Without a U, r²SCAN can turn an insulating oxide or halide with moments into a metal.", "r²SCAN can give a metal moments that are too large, or that the real one lacks, and can choose the wrong order."], "caution": "Some of these results are doubtful; see the notes after them.", "structure": {"cell": {"a": 5.293, "c": 5.017}, "sites": [["Pb", "1a", 0, 0, 0], ["Ir", "2d", "1/3", "2/3", 0.5], ["O", "6k", 0.3783, 0, 0.292]], "relaxed_in": "r²SCAN", "starting_structure": "a calculated one, made by putting other elements into a structure from the Materials Project or the Crystallography Open Database and relaxing it with the learned potential PET-OMat"}, "values": {"band_gap_eV": 0.0, "sizes_of_the_largest_moments_within_atomic_spheres_μB": {"Ir": 0.67, "O": 0.2}}, "ground_state": {"method": "r²SCAN", "program": "dft", "energy_above_hull_meV_per_atom": 73, "band_gap_eV": 0.0, "band_gap_with_spin_orbit_eV": 0.0, "magnetic_order": "ferromagnetic"}, "notes_on_the_results": {"notes": ["Neither spin has a gap at the Fermi level in HSE06.", "HSE06's run for the gap ends with other moments than the ground state's: the net moment per formula unit goes from 2.02 to 3.19 μB.", "The remaining notes are on the crystal's structure and ground state.", "The Ir ions lie on a symmetry axis and, by a rough count from the net moment, may have their d level partly filled, and no run started from a Jahn–Teller distortion that alternates from ion to ion. So r²SCAN could have missed a gap that needs such a distortion, or an order of the orbitals or charges.", "The moments vanish in a run with spin–orbit coupling, so the magnetic order that is given may exist only without it."]}, "run_times": {"this_property": ["HSE06 single point with band energies, 2 runs (9 atoms, 150 k-points, bands at 9 k-points, spin-polarised): 2.2 to 5.4 min each on 16 vCPUs (AMD EPYC).", "PBEsol+U single point, 4 runs (9 atoms, 3×3×3 k-mesh, spin-polarised): 3 to 10 s each on 4 vCPUs (Intel Xeon), summing to 27 s.", "PBEsol+U search for the lowest filling of the orbitals (9 atoms, 3×3×3 k-mesh, spin-polarised, light settings): 47 s on 4 vCPUs (Intel Xeon Platinum 8488C).", "Together these used 2.1 vCPU-hours."]}}